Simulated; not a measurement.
{"formula": "YAgAuSi2", "space_group": "I-4m2", "property": "Mössbauer parameters", "of": {"nucleus": "197Au"}, "method": {"name": "r²SCAN", "program": "dft", "known_error": "Those of linear gold(I) were 11 to 38% too small, and those of square-planar gold(III) up to 1.9 mm/s off, most of all where the measured one is near zero."}, "notes": ["Spin–orbit coupling is left out, which can move the gradients at and beside Au. In our tests it moved some heavy elements' by next to nothing, and Bi's in Bi₂Se₃ by over half."], "values": {"sites": {"Au": {"isomer_shift_mm_per_s": null, "quadrupole_splitting_mm_per_s": -1.14, "Vzz_1e21_V_per_m2": -10.8, "asymmetry": 0, "Vzz_axis": "along c"}}}, "structure": {"cell": {"a": 4.177, "c": 10.484}, "sites": [["Y", "2a", 0, 0, 0], ["Ag", "2c", 0, 0.5, 0.25], ["Au", "2d", 0, 0.5, 0.75], ["Si", "4e", 0, 0, 0.3911]], "relaxed_in": "r²SCAN", "starting_structure": "a calculated one from the Open Quantum Materials Database"}, "ground_state": {"method": "r²SCAN", "program": "dft", "energy_above_hull_meV_per_atom": 31, "magnetic_order": "none"}, "notes_on_the_results": {"notes": ["The parameters are for atoms at rest. Velocities are for the γ ray of 77.3 keV. The splitting has the sign of eQVzz, for the ground level's tabulated quadrupole moment Q of +547 mb (Stone, IAEA, INDC(NDS)-0833, 2021).", "At Au the isomer shift comes out as +2.24 mm/s.", "By Löwdin's projections in the DFT code, Au's d orbitals hold 9.59 electrons, and dxy + dx²−y² − (dxz + dyz)/2 − dz² is +0.04, with z along the axis of Vzz. These counts move charge from anions to cations, so they compare only between sites with like neighbours, and to about 0.03 electron. A positive imbalance makes Vzz more positive, but uneven p orbitals, which aren't counted, often outweigh it.", "The isomer shift is against a source in Pt, from the density at the nucleus by a straight line that is fitted to the measured shifts of 12 sites. It misses those by nearly a fifth of their range, so the shift isn't given as a value."]}, "run_times": {"this_property": ["r²SCAN single point with electric field gradients (5 atoms, 4,608 k-points): 81 s on 4 vCPUs (Intel Xeon).", "r²SCAN single point with electric field gradients on a coarser k-mesh as a check (5 atoms, 2,025 k-points): 18 s on 4 vCPUs (Intel Xeon).", "r²SCAN single point (5 atoms, 972 k-points): 13 s on 4 vCPUs (AMD EPYC).", "Together these used 7.5 vCPU-minutes."]}}